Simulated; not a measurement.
{"material": "amorphous W₄₅Al₂₅Hf₁₅Si₁₅", "nominal_atomic_percent": {"Al": 25.0, "Hf": 15.0, "Si": 15.0, "W": 45.0}, "how_its_cells_were_made": "The learned potential PET-MAD-S 1.6 cooled 6 melts of about 100 atoms (starting temperature 3100 to 3400 K) at 34 to 37 K/ps, with its pressure corrected to DFT's, to 45% of their starting temperature, and then to 300 K in a few ps. VASP, in r²SCAN at one k-point, without spin, then relaxed each glass's atoms and volume at 0 K. So fast a quench leaves more disorder than a real glass has, and the composition may really crystallise or unmix.", "cells": 6, "density": {"method": "The volume that VASP's r²SCAN gave after the learned potential's quench.", "known_error": "Against 31 measured amorphous metals it was 3% high on average, and its root-mean-square error in a change was 9%.", "g_per_cm3": 12.2}, "resistivity": {"method": "Calculated by the Kubo–Greenwood formula, in r²SCAN without spin, by our plane-wave PAW DFT code, at 500 eV on a shifted 3×3×3 mesh. The formula's delta function is broadened to a half-width of 0.1 eV at 1/e of its height. The cells' conductivities are averaged over the axes and then over the cells. The structure is VASP's relaxed one, with no thermal motion, so the temperature enters only by the Fermi function. Spin–orbit coupling, localisation beyond the cell, and a real sample's impurities, voids and surfaces are left out.", "known_error": "It narrowly missed our bar on 93 measured amorphous metals with under 40% of Mn, Fe and Co. It was about 10% low on average, and the root-mean-square error of the logarithm was 26% (32% among films), against 53% for one constant. By a split made afterwards, the 71 that are based on transition metals give 21% against 28%, with 83% of clearly different pairs in the right order, where our bar is 85%. All ten that measure over 300 µΩ cm came out at 0.4 to 0.7 of that. Only one of the 93 held nitrogen, and none was a boride or phosphide of an early transition metal.", "numerical_tests": "In tests on other cells, a 4×4×4 mesh moved seven resistivities by −2 to +7%. In PBEsol, 200 atoms moved three glasses' by about 1%, and raised a better conductor's by 19%. Our own sum on VASP's matrix elements agreed within 3% in three cells, in r²SCAN and PBEsol.", "cautions": ["Some of these results are doubtful; see the notes after them."], "at_300_k_microohm_cm": 203.0, "its_standard_error_over_the_cells": 5.0, "by_cell_microohm_cm": {"1": 208.0, "2": 186.0, "3": 208.0, "4": 202.0, "5": 197.0, "6": 221.0}, "at_other_broadenings_microohm_cm": {"0.05 eV": 214.0, "0.2 eV": 198.0, "0.4 eV": 190.0}, "notes_on_the_results": {"cautions": ["In cell 1, Bragg reflections are stronger than in most of our glasses, and such partial order can lower the resistivity.", "In cells 1, 3, 5 and 6, the program found no broadening at which the conductivity is level at 300 K.", "The ten checked alloys that were calculated at over 200 µΩ cm came out at 0.5 to 1.4 of their measured values, and mostly too low."]}}, "thermal_conductivity": {"method": "The electrons' part is from the same Kubo–Greenwood sums, in r²SCAN without spin, by our plane-wave PAW DFT code. The vibrations' part is by the harmonic theory of Allen and Feldman, in r²SCAN without spin, by our plane-wave PAW DFT code. That relaxed the atoms of cells 1 and 2 again, and found the force constants by perturbation theory, at 500 eV and Γ with the levels smeared by 0.2 eV. They were interpolated to 4×4×4 wavevectors, and the theory's delta function was given a standard deviation of 0.52 to 0.54 meV. The structure is frozen at every temperature. Anharmonicity and the long free paths of sound waves are left out.", "known_error": "It failed our check on 17 totals from laboratories, with a root-mean-square error of the logarithm of 44%, against 42% for a guess from one resistivity for all. Without one paper's three Fe–Sn films, whose values are indirect, those are 27 and 39%. By a split made afterwards, the seven non-magnetic ones, all bulk glasses of Zr or Pd, give 9 and 15%, but are too few to judge by. The electrons' part has the resistivity's error. In five non-magnetic glasses the vibrations' part was 0.4 to 0.8 of what the measured total leaves after the Wiedemann–Franz law. Only room temperature was compared.", "total_at_300_k_w_per_m_k": 3.99, "electrons_part_at_300_k_w_per_m_k": 3.59, "their_lorenz_number_v2_per_k2": 2.43e-08, "vibrations_part_at_300_k_w_per_m_k": 0.4, "total_by_temperature_w_per_m_k": {"100 K": 1.54, "150 K": 2.18, "200 K": 2.79, "250 K": 3.39, "300 K": 3.99, "400 K": 5.2, "500 K": 6.42, "600 K": 7.66}}, "thermopower": {"method": "The same Kubo–Greenwood sums, in r²SCAN without spin, by our plane-wave PAW DFT code.", "known_error": "It isn't converged in the mesh or the broadening, and halving or doubling that flipped its sign in about a third of 270 alloys. In three papers' nine glasses, eight of them based on Ca or Ga, its sign was right, and its root-mean-square error was 4 µV/K, against 6 for guessing zero. It didn't follow their changes with composition.", "at_300_k_microvolt_per_k": -2.2, "its_standard_error_over_the_cells": 2.0, "at_other_broadenings_microvolt_per_k": {"0.05 eV": -1.0, "0.2 eV": -0.4}}, "density_of_states": {"method": "Our sums over the same levels, in r²SCAN without spin, by our plane-wave PAW DFT code, each broadened by exp(−x²/s²) with s = 0.15 eV, and counting both spins.", "known_error": "It wasn't checked against measurements. A measured Sommerfeld coefficient is larger than the bare one, by the electrons' coupling to vibrations and spins.", "at_the_fermi_level_per_ev_and_atom": 0.49, "bare_sommerfeld_coefficient_mj_per_k2_and_mole_of_atoms": 1.2, "by_depth_below_the_fermi_level_per_ev_and_atom": {"0.5 eV": 0.58, "1 eV": 0.68, "1.5 eV": 0.8, "2 eV": 0.87, "2.5 eV": 0.88, "3 eV": 0.8, "3.5 eV": 0.71, "4 eV": 0.6, "4.5 eV": 0.5, "5 eV": 0.43, "5.5 eV": 0.37, "6 eV": 0.32, "6.5 eV": 0.27, "7 eV": 0.22, "7.5 eV": 0.18, "8 eV": 0.14}}, "thermodynamics": {"method": "Our harmonic sums over the modes of cells 1 and 2, in r²SCAN without spin, by our plane-wave PAW DFT code, at constant volume and with no part for electrons or spins.", "known_error": "They weren't checked against measurements. They leave out anharmonicity, expansion, the glass transition and the configurational entropy.", "heat_capacity_j_per_g_k": {"100 K": 0.117, "150 K": 0.151, "200 K": 0.17, "250 K": 0.181, "300 K": 0.188, "400 K": 0.196, "500 K": 0.2, "600 K": 0.202}, "vibrational_entropy_at_300_k_j_per_k_and_mole_of_atoms": 31.5, "zero_point_energy_mev_per_atom": 37.4}, "run_times": ["r²SCAN ground state and Kubo–Greenwood sums in our DFT code, 6 runs (98 to 102 atoms): 176 to 297 s each on 16 vCPUs (AMD EPYC).", "r²SCAN relaxation, perturbation theory and Allen–Feldman sums in our DFT code, 2 runs (98 to 102 atoms): 739 to 783 s each on 16 vCPUs (AMD EPYC)."]}